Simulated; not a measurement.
{"formula": "Ba(OH)2·H2O", "space_group": "Pmc2_1", "property": "surface energy and band edges", "of": {"face": "(1 1 0)", "termination": "O (out of OH), with H (out of OH) at 0.15 Å and BaH at 0.63 Å beneath it as cut"}, "method": {"name": "r²SCAN+rVV10 on a slab, with HSE06 for the band edges that are marked so", "program": "dft", "known_error": "In our tests on ten faces, ionisation energies were on average 0.4 eV off in HSE06 and 0.8 in r²SCAN, and up to 1.1 and 1.7 too low (MgO), and seven faces' affinities 0.3 and 0.4 eV off on average, and up to 0.9 and 1.2; the surface energy is untested."}, "notes": ["Layers, chains or molecules can stay where the learned potential left them, with forces under the limit, so the outer atoms' moves are unsure.", "The cut isn't flat, but goes round some atoms.", "The cut breaks 16.0 Ba–O (2.78 to 2.86 Å) and 4.0 O–H (0.97 Å) bonds per nm², besides 4.0 H···O (1.63 Å) hydrogen bonds, for the two new faces together.", "The slab is bare and stoichiometric. A learned potential (PET-OMat) chose its cut and starting positions, from which r²SCAN+rVV10 relaxed it, with its middle held. A reconstruction may have been missed.", "The remaining notes are on the crystal's structure and ground state.", "The gap in r²SCAN+rVV10 is typically 20 to 30% too narrow, by our tests."], "caution": "Some of these results are doubtful; see the notes after them.", "values": {"surface_energy_J_per_m2": 0.56, "ionisation_energy_eV": 5.19, "electron_affinity_eV": 0.29, "ionisation_energy_hse06_eV": 5.97, "electron_affinity_hse06_eV": -0.18, "tensile_surface_stress_averaged_over_directions_N_per_m": 0.6, "outer_atoms_move_out_from_slab_middle_A": {"O": -0.19}}, "structure": {"cell": {"a": 3.914, "b": 6.259, "c": 6.77}, "sites": [["Ba", "2a", 0, 0.1503, 0], ["O", "2a", 0, 0.2925, 0.3934], ["O", "2b", 0.5, 0.0613, 0.7176], ["O", "2b", 0.5, 0.4717, 0.0336], ["H", "2b", 0.5, 0.1916, 0.6407], ["H", "2b", 0.5, 0.4843, 0.1759], ["H", "4c", 0.2004, 0.3732, 0.448]], "relaxed_in": "r²SCAN+rVV10", "starting_structure": "a calculated one from the Materials Project", "slab": {"atoms": 96, "thickness_A": 19.9, "surface_cell": {"a": 6.77, "b": 7.38, "gamma": 90.0}}}, "ground_state": {"method": "r²SCAN+rVV10", "program": "dft", "energy_above_hull_meV_per_atom": 0, "magnetic_order": "none"}, "notes_on_the_results": {"notes": ["Relaxing forms new O–H bonds of 0.96 Å in place of severed ones.", "It moves O atoms by up to 2.1 Å, so the values are of a face that has rearranged, and may no longer end as it was cut.", "Another cut of this face gives 0.63 J/m²."]}, "run_times": {"this_property": ["The learned potential PET-OMat, first guess at the structure, which DFT may not use (16 atoms): 13 s on 4 vCPUs (AMD EPYC).", "The learned potential PET-OMat, screening and relaxations of candidate slabs, 5 runs (at most 128 atoms): from 2.9 min (1 face) to 12 min (13 faces) on 16 vCPUs (AMD EPYC), summing to 27 min.", "r²SCAN+rVV10 relaxation in a fixed cell, 10 runs (cell with vacuum): from 15 s (32 atoms, 15 k-points, 6 steps) to 59 s (80 atoms, 6 k-points, 12 steps) on 16 vCPUs (AMD EPYC), summing to 6.7 min.", "r²SCAN+rVV10 single point, 7 runs: from 10 s (16 atoms, 72 k-points) to 25 s (32 atoms, 18 k-points, cell with vacuum) on 4 vCPUs (AMD EPYC), summing to 98 s.", "r²SCAN+rVV10 single point, 19 runs: from 10 s (64 atoms, 4 k-points, cell with vacuum) to 1.9 min (80 atoms, 84 k-points, cell with vacuum) on 16 vCPUs, summing to 9.7 min.", "r²SCAN+rVV10 single point with band energies, 5 runs (cell with vacuum): from 30 s (48 atoms, 18 k-points, bands at 26 k-points) to 99 s (128 atoms, 6 k-points, bands at 14 k-points) on 16 vCPUs (AMD EPYC), summing to 5.3 min.", "r²SCAN+rVV10 single point with band energies, 2 runs (16 atoms, bands at 1 k-point): 9 s (45 k-points) and 9 s (54 k-points) on 4 vCPUs (AMD EPYC).", "HSE06 single point with band energies (16 atoms, 45 k-points, bands at 3 k-points): 18 s on 16 vCPUs (AMD EPYC).", "HSE06 single point, 5 runs (cell with vacuum): from 25 s (32 atoms, 8 k-points) to 60 s (80 atoms, 4 k-points) on 16 vCPUs (AMD EPYC), summing to 3.7 min.", "Together these used 14 vCPU-hours.", "These runs were for 7 cuts of its faces together."]}}